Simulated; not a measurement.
{"formula": "Cs3Cu2I5", "space_group": "Pnma", "property": "relaxed structure and ground state", "method": {"name": "optB86b-vdW", "program": "VASP 6.6.1", "in_general": "The crystal is relaxed with density functional theory in VASP, a plane-wave PAW code, using optB86b-vdW, a nonlocal van der Waals functional, with spin. DFT starts from a learned potential's guess (PET-MAD or PET-OMat) where that lies near the starting structure, and from the starting structure too where the guess goes far. A few collinear magnetic orders are tried wherever a moment survives, and the relaxation keeps the starting symmetry unless such an order lowers it. All this is at 0 K, for perfectly ordered crystals, without zero-point energy, spin–orbit coupling or a Hubbard U. VASP gives the energies, forces and stresses, and our own optimiser moves the atoms and the cell, with the stress corrected for the finite cutoff.", "caveats": ["Spin–orbit coupling, which is left out, may narrow this gap. In our tests on 207 iodides, pooled over methods from PBE and r²SCAN to hybrids and G₀W₀, it took 0.2 eV off the gap in the median, and up to 0.5."]}, "values": {"volume_Å3_per_atom": 41.29, "density_g_per_cm3": 4.67, "formation_energy_eV_per_atom": -1.042, "band_gap_eV": 2.5, "least_direct_gap_eV": 2.5, "magnetic_order": "none"}, "structure": {"cell": {"a": 10.096, "b": 11.565, "c": 14.144}, "sites": [["Cs", "4c", 0.086, 0.25, 0.0506], ["Cs", "8d", 0.0517, 0.511, 0.322], ["Cu", "4c", 0.2104, 0.25, 0.4524], ["Cu", "4c", 0.2399, 0.25, 0.6263], ["I", "4c", 0.1594, 0.25, 0.7948], ["I", "4c", 0.2966, 0.25, 0.2818], ["I", "4c", 0.4599, 0.25, 0.011], ["I", "8d", 0.1943, 0.5572, 0.0489]], "relaxed_in": "optB86b-vdW", "starting_structure": "a measured one from the Crystallography Open Database", "before_relaxation": {"space_group": "Pnma", "cell": {"a": 10.174, "b": 11.653, "c": 14.362}, "sites": [["Cs", "4c", 0.0948, 0.25, 0.0506], ["Cs", "8d", 0.0524, 0.5103, 0.3217], ["Cu", "4c", 0.2125, 0.25, 0.4527], ["Cu", "4c", 0.2409, 0.25, 0.6299], ["I", "4c", 0.1574, 0.25, 0.7931], ["I", "4c", 0.3012, 0.25, 0.2837], ["I", "4c", 0.4682, 0.25, 0.0108], ["I", "8d", 0.1918, 0.5609, 0.0516]]}}, "measured": ["Measured at an unlisted temperature: a = 10.174 Å, b = 11.653 Å and c = 14.362 Å (Jiang et al., RSC Advances, 2023; COD 7246300). The relaxed volume is 3.0% smaller. In the measured cell, the relaxed fractional coordinates put every atom within 0.09 Å of its measured place."], "notes_on_the_results": {"notes": ["Relaxed Cs₃Cu₂I₅: space group Pnma, 40 atoms in the primitive cell, 41.29 Å³ per atom, 4.67 g/cm³", "Neighbours: Cs1 has 8 I at 3.69 to 3.90 Å and 1 Cu at 3.79 Å [CsI₈ triangular dodecahedron]. Cs2 has 9 I at 3.85 to 4.23 Å and 2 Cu at 3.88 and 4.10 Å. Cu1 has 1 Cu at 2.48 Å and 4 I (1 at 2.56, 1 at 2.58 and 2 at 2.79 Å) [CuI₄ tetrahedron, angles 104 to 121°]. Cu2 has 1 Cu at 2.48 Å and 4 I (1 at 2.52, 2 at 2.57 and 1 at 3.43 Å) [CuI₄, with angles of 88, 106, 119 and 120°]. I1 has 1 Cu at 2.52 Å and 5 Cs (1 at 3.69, 2 at 3.86 and 2 at 4.04 Å). I2 has 1 Cu at 2.56 Å and 6 Cs at 3.76 to 4.23 Å. I3 has 2 Cu at 2.58 and 3.43 Å (46° apart) and 5 Cs (1 at 3.82, 2 at 3.85 and 2 at 3.94 Å). I4 has 2 Cu at 2.57 and 2.79 Å (55° apart) and 5 Cs at 3.72 to 4.18 Å.", "Formation energy: −1.042 eV per atom, from bcc Cs (space group Im-3m), fcc Cu (space group Fm-3m) and solid I₂ (space group Cmce).", "Magnetism: no moments survive from a start with parallel spins.", "Band gap (optB86b-vdW): 2.50 eV, direct, at Γ. Spin–orbit coupling, which is left out, may narrow this gap. In our tests on 207 iodides, pooled over methods from PBE and r²SCAN to hybrids and G₀W₀, it took 0.2 eV off the gap in the median, and up to 0.5."]}, "run_times": {"this_calculation": ["The learned potential PET-MAD, first guess at the structure, which DFT may not use (40 atoms): 18 s on 4 vCPUs (AMD EPYC).", "VASP, optB86b-vdW single point (40 atoms, 4 k-points, spin-polarised, light settings): 8.3 min on 32 vCPUs (AMD EPYC).", "The learned potential PET-OMat, finite-difference Hessian to precondition DFT's relaxation, 2 runs (40 atoms): 12 to 13 s each on 4 vCPUs.", "VASP, optB86b-vdW relaxation, 2 runs (40 atoms): 22 min (4 k-points, 5 steps) and 43 min (3×3×3 k-mesh, 4 steps) on 32 vCPUs.", "VASP, optB86b-vdW single point with band energies (40 atoms, 8 k-points, bands at 47 k-points): 26 min on 32 vCPUs (AMD EPYC).", "Together these used 53 vCPU-hours."]}}